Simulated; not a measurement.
{"formula": "C6H22Cl4N2Sn", "space_group": "P-1", "property": "orbital make-up of the electronic states", "method": {"name": "r²SCAN+rVV10, with Löwdin's projections of the states", "program": "our DFT code", "known_error": "In our tests on 61 crystals, our DFT code and VASP agreed within 0.05 eV on a centre and 1 point on a share nine times in ten, but another choice of orbitals often changes a share by 10 to 60% of itself, and typically moves a centre by 0.1 eV, or by 0.3 for an early metal's d and 0.7 for a metal's p."}, "notes": ["Our DFT code projects the states on free atoms' orbitals, made orthogonal by Löwdin's method, and our own script averages over energy, so counts and shares are approximate.", "A shell's centre is the mean energy of the middle 80% of its filled states, over all its element's atoms, and its marks are the means around their 10% and 90% points. Its count includes its share of the bonds, so a formally empty shell has one too.", "Energies are from the valence-band top, and states are counted down to −12 eV, or −17 for Sn 5s. A shell may have gaps between its marks, so its centre is a mean and needn't be a level. Weight in a distant band can pull a mark far out, and the centre too.", "The shares of the highest filled and the lowest empty state are means over any states that are degenerate with them. Those within 0.3 eV can differ, since a flatter band nearby can outweigh that state.", "The rest of the states lies in shells that aren't named, such as most elements' outer s, or in no orbital, as between the atoms.", "These states are calculated without spin–orbit coupling, which would split Sn 5p.", "The remaining notes are on the crystal's structure and ground state.", "In a crystal of molecules, the gap in r²SCAN+rVV10 was typically 35 to 45% narrower than by G₀W₀ in our tests."], "caution": "Some of these results are doubtful; see the notes after them.", "structure": {"cell": {"a": 6.559, "b": 7.226, "c": 8.123, "alpha": 108.54, "beta": 98.49, "gamma": 93.7}, "sites": [["N", "2i", 0.2427, 0.6505, 0.2988], ["H", "2i", 0.0637, 0.731, 0.5003], ["H", "2i", 0.1202, 0.5585, 0.2089], ["H", "2i", 0.1979, 0.5216, 0.4902], ["H", "2i", 0.2013, 0.2808, 0.9135], ["H", "2i", 0.2186, 0.0443, 0.7602], ["H", "2i", 0.2417, 0.7875, 0.2836], ["H", "2i", 0.338, 0.7618, 0.5739], ["H", "2i", 0.3833, 0.1276, 0.9724], ["H", "2i", 0.4359, 0.4255, 0.2683], ["H", "2i", 0.4325, 0.3297, 0.6423], ["H", "2i", 0.4569, 0.5709, 0.1289], ["Sn", "1a", 0, 0, 0], ["C", "2i", 0.2077, 0.6677, 0.479], ["C", "2i", 0.2312, 0.1303, 0.8989], ["C", "2i", 0.4407, 0.5732, 0.2606], ["Cl", "2i", 0.1552, 0.6646, 0.8915], ["Cl", "2i", 0.2469, 0.0914, 0.3097]], "relaxed_in": "r²SCAN+rVV10", "starting_structure": "a measured one from the Crystallography Open Database"}, "values": {"filled_shells": {"N 2p": {"electrons_per_atom": 3.5, "centre_eV": -6.94, "lower_mark_eV": -10.0, "upper_mark_eV": -3.4}, "H 1s": {"electrons_per_atom": 0.7, "centre_eV": -5.5, "lower_mark_eV": -11.4, "upper_mark_eV": -3.3}, "Sn 5s": {"electrons_per_atom": 1.1, "centre_eV": -6.19, "lower_mark_eV": -12.9, "upper_mark_eV": -3.5}, "Sn 5p": {"electrons_per_atom": 1.4, "centre_eV": -2.8, "lower_mark_eV": -9.5, "upper_mark_eV": -1.5}, "C 2p": {"electrons_per_atom": 3.3, "centre_eV": -4.2, "lower_mark_eV": -6.8, "upper_mark_eV": -2.0}, "Cl 3p": {"electrons_per_atom": 5.6, "centre_eV": -1.06, "lower_mark_eV": -2.6, "upper_mark_eV": -0.4}}, "shares_within_0.3_eV_of_the_valence_band_top_percent": {"Cl 3p": 64, "C 2p": 26, "Sn 5s": 4, "H 1s": 2, "the rest": 4}, "shares_within_0.3_eV_of_the_conduction_band_bottom_percent": {"Sn 5s": 31, "C 2p": 30, "H 1s": 9, "Cl 3p": 6, "Sn 5p": 1, "the rest": 23}, "shares_of_the_highest_filled_state_percent": {"Cl 3p": 64, "C 2p": 27, "Sn 5s": 4, "H 1s": 1, "the rest": 3}, "shares_of_the_lowest_empty_state_percent": {"Sn 5s": 27, "C 2p": 25, "H 1s": 15, "Cl 3p": 4, "N 2p": 1, "the rest": 28}}, "ground_state": {"method": "r²SCAN+rVV10", "program": "our DFT code", "energy_above_hull_meV_per_atom": 75, "magnetic_order": "none"}, "notes_on_the_results": {"notes": ["What a shell has below the lowest energy that is counted, as in the 2s bands of N, O and F, is left out, so its count can be short. That limit may run through a band here, so the marks and centres of N 2p and H 1s may depend on it.", "The remaining notes are on the crystal's structure and ground state.", "Its volume ends 6% smaller than in the measured structure from which it began. The calculation leaves out thermal and zero-point expansion."]}, "run_times": {"this_property": ["Our DFT code, r²SCAN+rVV10 single point with density of states (35 atoms, 4×4×4 k-mesh, 576-point k-mesh for the density of states): 54 s on 16 vCPUs (AMD EPYC)."]}}